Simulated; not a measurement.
{"formula": "ScCl3·6H2O", "space_group": "P2_1/c", "property": "spin–orbit splittings at the band edges", "method": {"name": "r²SCAN with spin–orbit coupling", "program": "dft", "known_error": "In our tests on 11 semiconductors with no atom heavier than tellurium, r²SCAN's split-off energies were typically 5% under the measured ones (in Carrier and Wei, arXiv:cond-mat/0403409), while its gaps are usually too narrow, and its spin splittings have had only one test against measurement (Sakano et al., arXiv:1205.3005)."}, "notes": ["The bands, and so the gap, were made self-consistent with spin–orbit coupling, with no atom moved.", "The crystal has an inversion, which with time reversal keeps every level twofold, so no band's spins are split.", "Coordinates of k are in the reciprocal axes of the conventional cell.", "The remaining notes are on the crystal's structure and ground state.", "In a crystal of molecules, the gap in r²SCAN+rVV10 was typically 35 to 45% narrower than by G₀W₀ in our tests."], "structure": {"cell": {"a": 6.517, "b": 6.411, "c": 11.668, "beta": 97.75}, "sites": [["Sc", "2a", 0, 0, 0], ["O", "4e", 0.0882, 0.2188, 0.4245], ["O", "4e", 0.1885, 0.6666, 0.3969], ["O", "4e", 0.2092, 0.4957, 0.1952], ["H", "4e", -0.01, 0.1219, 0.379], ["H", "4e", 0.2226, 0.1494, 0.4438], ["H", "4e", 0.2071, 0.1568, 0.6967], ["H", "4e", 0.2123, 0.6063, 0.3212], ["H", "4e", 0.3091, 0.7504, 0.427], ["H", "4e", 0.3303, 0.5286, 0.1578], ["Cl", "2d", 0.5, 0, 0.5], ["Cl", "4e", 0.2866, 0.016, 0.1587]], "relaxed_in": "r²SCAN+rVV10", "starting_structure": "a measured one from the Crystallography Open Database"}, "values": {"r²SCAN_gap_without_the_coupling_eV": 4.98, "r²SCAN_gap_with_the_coupling_eV": 4.95, "valence_top_at": "Γ", "conduction_bottom_at": "zone-boundary point k = (0.5, 0.5, −0.5)", "valence_spin_splitting_meV": 0, "valence_spin_splitting_coefficient_α_eV_Å": 0, "conduction_spin_splitting_meV": 0, "conduction_spin_splitting_coefficient_α_eV_Å": 0}, "ground_state": {"method": "r²SCAN+rVV10", "program": "dft", "energy_above_hull_meV_per_atom": 0, "magnetic_order": "none"}, "notes_on_the_results": {"notes": ["Without the coupling, neither edge is a threefold level that lies clear of the other bands, so no split-off energy is given."]}, "run_times": {"this_property": ["r²SCAN single point, 2 runs (44 atoms): 6 s (24 k-points) and 13 s (90 k-points) on 16 vCPUs (Intel Xeon).", "r²SCAN single point with band energies, 2 runs (44 atoms, 24 k-points): 10 s (bands at 27 k-points) and 21 s (bands at 72 k-points) on 16 vCPUs (Intel Xeon).", "r²SCAN+SOC single point with band energies (44 atoms, 24 k-points, with a search for the band edges over many further k-points): 10 s on 16 vCPUs (AMD EPYC).", "Together these used 16 vCPU-minutes."]}}